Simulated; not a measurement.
{"formula": "Sc3Co2Ge4", "space_group": "C2/m", "property": "Bader charges", "method": {"name": "r²SCAN, with Bader's analysis of the density", "program": "our DFT code", "known_error": "In our tests on over 100 crystals, our DFT code's and VASP's mean charges of an element differed by 0.01 e in the median, and by about 0.3 e at most, in perchlorates, where our DFT code's match a calculation with all the electrons."}, "notes": ["Sites are numbered by element in the order of the structure's list, and are given only where an element's atoms differ by 0.05 e or more.", "A Bader charge is not an oxidation state: in a salt it's usually smaller, and in an alloy it also counts how the atoms share the space.", "Our own script averages the atoms' charges, and gives any maximum of the density on a bond between two like atoms of a non-metal or metalloid to those atoms.", "Electrons between the atoms, as in an electride, count as an atom's unless the density has a maximum there.", "The remaining notes are on the crystal's structure and ground state.", "r²SCAN can give a metal moments that are too large, or that the real one lacks, and can choose the wrong order."], "values": {"mean_charges_e": {"Sc": 1.54, "Co": -0.44, "Ge": -0.93}, "charges_of_unlike_sites_e": {"Ge1": -0.83, "Ge2": -1.03}, "mean_basin_volumes_Å3": {"Sc": 11.3, "Co": 14.2, "Ge": 21.5}}, "structure": {"cell": {"a": 10.139, "b": 4.021, "c": 7.69, "beta": 109.04}, "sites": [["Sc", "2a", 0, 0, 0], ["Sc", "4i", 0.3704, 0, 0.3108], ["Co", "4i", 0.3122, 0, 0.6312], ["Ge", "4i", 0.0863, 0, 0.3975], ["Ge", "4i", 0.2937, 0, 0.9248]], "relaxed_in": "r²SCAN", "starting_structure": "a calculated one from the Alexandria database"}, "ground_state": {"method": "r²SCAN", "program": "our DFT code", "energy_above_hull_meV_per_atom": 0, "magnetic_order": "antiferromagnetic"}, "run_times": {"this_property": ["Our DFT code, r²SCAN single point with Bader charges (18 atoms, 288 k-points, spin-polarised): 1.8 min on 16 vCPUs (AMD EPYC)."]}}